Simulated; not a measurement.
{"formula": "Cs3ScBi2", "space_group": "Ibam", "property": "effective masses", "method": {"name": "r²SCAN+rVV10 without spin–orbit coupling or phonons, as the bare bands' conductivity masses, averaged over each edge's carriers at 300 K", "program": "The DFT code and BoltzTraP2 26.3.1", "known_error": "Without spin–orbit coupling, masses in compounds of Tl, Pb, Bi, Po or At can be far off, and in our tests on two lead chalcogenides were about four times the measured ones or more."}, "notes": ["A carrier's mass is the harmonic mean over directions.", "The distance to the next band is the least at one k-point, among the states within 0.1 eV of the edge.", "Spin–orbit coupling on its heavy atoms can change the masses markedly.", "The remaining notes are on the crystal's structure and ground state.", "The ground state's two gaps alone don't show whether spin–orbit coupling has inverted the bands.", "Without spin–orbit coupling, the gap in r²SCAN+rVV10 of a compound of Pb, Bi or Po can be far wider than the real one, as it is in PbTe and Bi₂Te₃.", "With spin–orbit coupling a gap in r²SCAN+rVV10 is usually too narrow, unless the bands are inverted, so it needn't be nearer the real one than the gap without."], "caution": "Some of these results are doubtful; see the notes after them.", "structure": {"cell": {"a": 9.112, "b": 16.795, "c": 7.61}, "sites": [["Cs", "4a", 0, 0, 0.25], ["Cs", "8j", 0.2248, 0.321, 0], ["Sc", "4b", 0.5, 0, 0.25], ["Bi", "8j", 0.1791, 0.5932, 0]], "relaxed_in": "r²SCAN+rVV10", "starting_structure": "a guess, made by putting other elements into another crystal's structure, and relaxing or resizing it with learned potentials"}, "values": {"electron_mass_mₑ": 0.41, "electron_masses_by_direction_mₑ": {"along a": 0.34, "along b": 0.45, "along c": 0.48}, "electron_density_of_states_mass_mₑ": 0.39, "effective_density_of_conduction_states_at_300_K_per_cm3": 6.1e+18, "conduction_bottom_at": "Γ", "distance_to_the_next_conduction_band_eV": 0.39, "hole_mass_mₑ": 0.64, "hole_masses_by_direction_mₑ": {"along c": 0.4, "along a": 0.49, "along b": 9.9}, "hole_density_of_states_mass_mₑ": 1.1, "effective_density_of_valence_states_at_300_K_per_cm3": 2.9e+19, "valence_top_at": "Γ", "distance_to_the_next_valence_band_eV": 0.39}, "ground_state": {"method": "r²SCAN+rVV10", "program": "dft", "energy_above_hull_meV_per_atom": 0, "magnetic_order": "none"}, "notes_on_the_results": {"notes": ["Spin–orbit coupling may invert these bands, which would make these masses false."]}, "run_times": {"this_property": ["r²SCAN+rVV10 single point with band energies, 6 runs (12 atoms, 48 k-points): from 8 s (bands at 22 k-points) to 50 s (bands at 136 k-points) on 16 vCPUs, summing to 2.6 min.", "BoltzTraP2, band interpolation and Boltzmann transport (12 atoms, 4 bands, 259 irreducible k-points): 6 s on 4 vCPUs (Intel Xeon).", "Together these used 42 vCPU-minutes."]}}